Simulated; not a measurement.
{"property": "capture of carriers at a defect's level", "host": "α-Al₂O₃", "formula": "Al2O3", "space_group": "R-3c", "defect": "F on a site of O next to Ge on a site of Al", "symbol": "F_O–Ge_Al", "level": "(-2/-3)", "series": ["Capture at the levels of F_O–Ge_Al in α-Al₂O₃", "Capture at the (-2/-3) level of F_O in α-Al₂O₃, alone and with a neighbouring defect", "Capture at the (-2/-3) level of Ge_Al in α-Al₂O₃, alone and with a neighbouring defect"], "method": "Every value is calculated by DFT, and not measured, in our plane-wave PAW DFT code. Each is under its method's name: the screened hybrid HSE06; DD-r²SCAN, which is r²SCAN with a share of 1/ε∞ = 0.322 of unscreened exact exchange; the middle-range hybrid HISS; or plain r²SCAN, whose gap is too narrow. The cell has 190 sites, on r²SCAN's lattice, with one mean-value k-point and smooth cutoffs centred on 510 eV (HSE06 and HISS) and 570 eV (DD-r²SCAN and r²SCAN). Each charge's start came from a search of many sites, shapes and spins in r²SCAN and HSE06, on an earlier build. HSE06 relaxed those starts. To find two states that a downhill path joins, one charge's structure is then given the other charge and relaxed. Each method relaxed both states at those spins, and followed each along the line through the minima, with closed shells kept unpolarised. Lower electronic states were searched for at both minima's structures, and not at the other points. The points take a looser SCF tolerance than the default, which moved a test's energy by under 0.2 meV. Where the carrier leaves its orbital on the defect, the difference of the two curves is extended as a straight line. Levels have Kumagai and Oba's correction (Phys. Rev. B 89, 195205), and count from that method's own band edges. The ions beyond the cell are added, as a second vibration that a point charge displaces, to the relaxation energies, Huang–Rhys factors, light, barriers and cross-sections. Cross-sections follow Alkauskas, Yan and Van de Walle (Phys. Rev. B 90, 075202), on each method's anharmonic curves. All take HSE06's electron–phonon coupling with the bands within 26 meV of the edge, uncorrected for the cell's charge, and a point charge's Sommerfeld factor at HSE06's harmonic mean mass. That analysis is by our own code. There is no spin–orbit coupling, dispersion term, vibrational entropy or narrowing of the gap by vibrations.", "lab_check": {"result": "This kind missed most of the marks that were set before it was compared with measurements. Only its levels passed. The figures are HSE06's, mostly for Si, Ge and GaN, and no gate oxide or silicon nitride was checked.", "levels": "Passed in HSE06 and DD-r²SCAN, and missed in the other two. 55 of 57 were found, and missed by 0.13 eV on average (10% of the gap), and by up to 0.67. DD-r²SCAN's missed by 0.13, HISS's by 0.18 and r²SCAN's by 0.28. Differences within a host missed by 0.14 eV, which is 90% of their mean size, though those over 0.2 eV had the right sign in 93% of pairs. The only three in oxides (Ga₂O₃ and ZnO) were all about 0.4 eV too shallow (34 to 71% of their depth). HSE06's gaps of GaN and AlN are 8% too narrow, and the other hybrids' 5 to 16% too wide. Oxides' gaps may be further off.", "relaxation_energies": "Missed. 20 were too large by 0.17 eV on average (53% of the measured mean), as an offset and not a factor, and the other hybrids' were larger still. In GaN about 0.07 eV of that comes from how the measured ones are defined. Changes within a host were good to 28%, and those over 0.1 eV had the right sign in 96% of pairs. Ten phonon energies were 37% too low, largely as they leave out the ions beyond the cell.", "light": "Missed. All 16 energies were too low, by 0.45 eV on average (17%; DD-r²SCAN's missed by 12% and HISS's by 11%) and by up to 1.3 in ZnO, though changes over 0.2 eV within a host all had the right sign. Ten widths in GaN were within 11% on average, but their order was unreliable.", "cross_sections": "Missed badly. 30 of 44 got a value. The 16 that release under three times their relaxation energy were off by a median factor of 10, and by up to 10⁵. The other 14 were off by a median factor of about 6,000, and by up to 10¹⁰ or more, nearly all too low, as were all 7 at attractive centres.", "barriers": "Missed. The cross-sections' own had a value for only 11, which missed by 0.02 eV on average, or as much as their size. Of the 16 classical barriers on the curves, 8 were under 0.1 eV, and the rest were 0.12 to 2.3 eV. So a high barrier or a small cross-section here doesn't show that the real capture is slow."}, "known_error": "A random sample, of 69 levels of 25 defects, was repeated in HSE06 in a cell about twice as large, at one k-point. In gaps over 2 eV the levels moved by 0.3% of the gap on average, the relaxation energies by 1.5% of their mean and the barriers by 5% of theirs. In narrower gaps those were 1.3%, 7% and 27%, the last mostly in a few cases. Cross-sections typically moved under twofold, but at worst by over 10⁵ (in Ge). By the later, fuller set of those repeats, about one in nine distances between the minima, and one in seven Huang–Rhys factors, moved by 10% or more. Searching 26 crossings in all coordinates changed their barriers by about 20% of their mean, and lowered 5 by over 0.1 eV. In a small cell, VASP's HSE06 repeated 172 sums of the two relaxation energies to 0.3% of their mean in the wider gaps, and to 0.5% in the narrower. In one more it ended in another electronic state, and was 55% higher. A barrier that rests on an extended curve is rough. Searching 61 defects again, with three times the random moves, found a lower state at 7 of their 183 stable charges (4%).", "definitions": "Q is the mass-weighted distance along the straight line from the higher charge's minimum (x = 0) to the lower's (x = 1). A charge's relaxation energy is its energy at the other's structure above its own minimum. Its phonon energy is from the cell's curvature along Q about that minimum, and its Huang–Rhys factor counts the phonons in its relaxation. A barrier on the curves is the least classical energy at which the two states meet, with the carrier at its band's edge. Tunnelling or a crossing off the line can make a real activation energy far lower, and a repulsive centre's field adds to it. Marcus's is (released − λ)²/4λ, for the mean relaxation energy λ, where the two are within twofold. A capture is inverted if it releases more than the final charge's relaxation energy. Light's energies are vertical ones, between the level and that band's edge. They're given where they lie in the gap and both charges keep the carrier on the defect, and don't show that it glows. A width is at half height, for a Gaussian. It takes one vibration along the line for all those in the cell, and so is narrower than they would give wherever soft and stiff ones both take part. A cross-section is for direct capture by many phonons alone, into one final structure, and is the coefficient over √(3kT/m), with the density-of-states mass. It leaves out capture through excited or hydrogen-like states, other vibrations, Auger capture and light, so a real one can be far larger. The carrier is taken to be in its band, though many oxides trap holes by themselves. A host's atom between the sites, with an empty site beside it, has sometimes just swung aside by about 1 Å, with its bonds whole. A small v is a vacancy.", "notes_with_values_in_HSE06_unless_they_name_another_method": ["Some of these results are doubtful; see the notes after them."], "band_gap_eV": {"HSE06": 8.11, "DD-r²SCAN": 10.15, "HISS": 9.45, "r²SCAN": 7.15}, "level_above_valence_band_eV": {"HSE06": 7.31, "DD-r²SCAN": 8.24, "HISS": 7.94, "r²SCAN": 6.46}, "distance_between_the_minima_u½Å": {"HSE06": 4.93, "DD-r²SCAN": 5.15, "HISS": 5.09, "r²SCAN": 4.96}, "longest_move_of_an_atom_Å": {"HSE06": 0.46, "DD-r²SCAN": 0.59, "HISS": 0.57, "r²SCAN": 0.46}, "part_of_each_relaxation_energy_from_ions_beyond_the_cell_eV": 0.39, "states": [{"charge": -2, "net_spin_μB": 0, "structure_in_HSE06": "One F lies between the sites, with 1 Al at 1.71 Å, 1 Ge at 2.14 Å and 1 O at 2.23 Å. One Ge lies 0.72 Å from a 6-fold site of Al, with 3 O at 2.00 to 2.49 Å, 1 F at 2.14 Å and 1 Al at 2.61 Å. A 4-fold site of O is empty, 1.22 Å from the F and 1.34 Å from the Ge. Those two atoms are 2.14 Å apart.", "relaxation_energy_eV": {"HSE06": 1.94, "DD-r²SCAN": 2.1, "HISS": 2.13, "r²SCAN": 1.88}, "phonon_energy_meV": {"HSE06": 36, "DD-r²SCAN": 40, "HISS": 39, "r²SCAN": 36}, "Huang_Rhys_factor": {"HSE06": 46.0, "DD-r²SCAN": 47.0, "HISS": 47.0, "r²SCAN": 45.0}}, {"charge": -3, "net_spin_μB": 1, "structure_in_HSE06": "One F lies between the sites, with 1 Al at 1.68 Å and 1 Ge at 2.06 Å. One Ge lies between the sites, with 1 F at 2.06 Å, 3 O at 2.06 to 2.65 Å and 3 Al at 2.49 to 2.54 Å. A 6-fold site of Al is empty, 2.35 Å from the F and 1.08 Å from the Ge. A 4-fold site of O is empty, 1.24 Å from the F and 1.12 Å from the Ge. The two empty sites are 1.86 Å apart. Those two atoms are 2.06 Å apart.", "relaxation_is_a_rough_one_from_an_extended_curve_in": "r²SCAN", "relaxation_energy_eV": {"HSE06": 1.79, "DD-r²SCAN": 2.05, "HISS": 1.99, "r²SCAN": 1.85}, "phonon_energy_meV": {"HSE06": 33, "DD-r²SCAN": 37, "HISS": 36, "r²SCAN": 33}, "Huang_Rhys_factor": {"HSE06": 46.0, "DD-r²SCAN": 49.0, "HISS": 48.0, "r²SCAN": 48.0}}], "electron_capture": {"reaction": "F_O–Ge_Al(-2) + e⁻ → F_O–Ge_Al(-3)", "centre": "repulsive", "energy_released_eV": {"HSE06": 0.8, "DD-r²SCAN": 1.91, "HISS": 1.51, "r²SCAN": 0.69}, "barrier_rests_on_an_extended_curve_in": "r²SCAN", "barrier_on_the_curves_eV": {"DD-r²SCAN": 0.0, "HISS": 0.05}, "Marcus's_barrier_eV": {"HSE06": 0.15, "DD-r²SCAN": 0.0, "HISS": 0.04, "r²SCAN": 0.19}, "absorbed_light_that_frees_the_carrier_eV": {"HSE06": 2.74, "DD-r²SCAN": 4.01, "HISS": 3.63, "r²SCAN": 2.57}, "doubts_on_the_cross_section": "In HISS the curves cross close to the minimum at which the coupling was taken, where a coupling that is linear in the move vanishes, so the cross-section may be off tenfold or more, mostly by being too small.", "direct_multiphonon_cross_section_at_300_K_cm²": {"HSE06": 1.3e-22, "HISS": 3.9e-21, "r²SCAN": 2.2e-23}, "its_range_among_the_hybrids_in_decades": 1.5, "in_HSE06": {"coupling_eV_per_u½Å": 0.018, "coupling_taken_at": "F_O–Ge_Al(-2)", "Sommerfeld_factor_at_300_K": 0.00023, "coefficient_at_300_K_cm³_per_s": 2.4e-15, "cross_section_cm²": {"150 K": "under 1e-24", "450 K": 2.2e-21}, "its_activation_energy_near_300_K_eV": 0.2}}, "hole_capture": {"reaction": "F_O–Ge_Al(-3) + h⁺ → F_O–Ge_Al(-2)", "centre": "attractive", "energy_released_eV": {"HSE06": 7.31, "DD-r²SCAN": 8.24, "HISS": 7.94, "r²SCAN": 6.46}, "barrier_rests_on_an_extended_curve_in": "HSE06 and r²SCAN", "barrier_on_the_curves_eV": {"HSE06": "over 2.5", "DD-r²SCAN": "over 2.5", "HISS": "over 2.5", "r²SCAN": "over 2.5"}, "Marcus's_barrier_eV": {"HSE06": "over 2.5", "DD-r²SCAN": "over 2.5", "HISS": "over 2.5", "r²SCAN": "over 2.5"}, "emitted_light_eV": {"HSE06": 5.37, "DD-r²SCAN": 6.14, "HISS": 5.81, "r²SCAN": 4.58}, "its_width_at_0_K_eV": {"DD-r²SCAN": 0.51, "HISS": 0.51}, "doubts_on_the_cross_section": "In HSE06 the capture releases over three times its relaxation energy, where one vibration gives far too little, and other routes usually take over. An attractive centre often captures much faster through its hydrogen-like states.", "direct_multiphonon_cross_section_at_300_K_cm²": {"HSE06": "under 1e-24", "DD-r²SCAN": "under 1e-24", "HISS": "under 1e-24", "r²SCAN": "under 1e-24"}, "in_HSE06": {"coupling_eV_per_u½Å": 0.044, "coupling_taken_at": "F_O–Ge_Al(-2)", "Sommerfeld_factor_at_300_K": 46.0}}, "agreement_between_methods": {"the_level_lies": {"in the gap's upper half": "HSE06, DD-r²SCAN, HISS and r²SCAN"}, "the_lower_barrier_on_the_curves_is": {"the electron's": "HSE06, DD-r²SCAN, HISS and r²SCAN"}, "the_electron's_capture_is": {"not inverted": "HSE06, DD-r²SCAN, HISS and r²SCAN"}, "the_hole's_capture_is": {"inverted": "HSE06, DD-r²SCAN, HISS and r²SCAN"}, "range_of_λ_among_the_hybrids_as_percent_of_its_mean": 10}, "atoms_in_HSE06": {"orbital_that_takes_the_carrier": "By Löwdin's projections at x = 0.5 and one k-point, which can make like atoms differ, it has 56% on Ge1 (mostly p) and 8% on O3 (mostly p), and 1% on the half of the atoms that is furthest from the defect.", "bonds_and_near_distances_that_change_most_Å_from_-2_to_-3": ["O3–Ge1 2.231 → 2.769", "Al5–O11 1.991 → 2.415", "Al5–O12 1.971 → 2.354", "O10–Al5 1.967 → 2.171", "Al3–O8 1.943 → 2.130", "O3–Al4 1.950 → 1.837"], "columns": "atom | place at x = 0, in Å from the defect's middle | move to x = 1, in Å | moments at x = 0 and 1, in μB | Bader charges likewise", "nearest_atoms": ["F1 | 0.18 -1.00 -0.32 | 0.09 -0.03 0.09 | 0.00 0.03 | -0.93 -0.92", "Ge1 | 0.16 1.10 0.02 | -0.08 -0.17 0.32 | 0.00 0.46 | 0.23 -0.52", "Al1 | 0.69 -1.64 1.18 | 0.06 -0.04 0.07 | 0.00 0.02 | 2.59 2.59", "Al2 | -1.81 -0.03 1.55 | -0.06 -0.04 0.02 | 0.00 0.12 | 2.43 2.50", "O1 | -0.38 3.01 0.33 | 0.04 -0.05 0.03 | 0.00 0.05 | -1.66 -1.66", "Al3 | -1.89 -0.09 -1.04 | 0.13 0.16 -0.05 | 0.00 0.01 | 2.53 2.50", "O2 | -1.19 -1.61 -1.96 | 0.04 0.03 0.03 | 0.00 0.00 | -1.72 -1.72", "O3 | -0.96 1.24 -1.90 | -0.08 0.05 -0.26 | 0.00 0.03 | -1.67 -1.72", "O4 | -0.18 -3.13 0.36 | 0.01 -0.01 0.02 | 0.00 0.00 | -1.72 -1.72", "O5 | 2.37 -1.43 0.37 | 0.05 -0.03 0.02 | 0.00 0.00 | -1.72 -1.72", "O6 | 1.44 -0.04 -2.09 | -0.03 0.01 0.01 | 0.00 0.02 | -1.70 -1.70", "O7 | 2.63 1.11 0.33 | -0.10 -0.02 -0.02 | 0.00 0.06 | -1.72 -1.70", "O8 | -2.56 -1.38 0.26 | 0.02 0.03 0.04 | 0.00 0.01 | -1.75 -1.75", "O9 | 1.31 -0.23 2.42 | 0.18 -0.17 0.13 | 0.00 0.01 | -1.73 -1.76", "Al4 | 0.60 1.28 -3.05 | -0.05 0.02 0.00 | 0.00 0.01 | 2.59 2.59", "Al5 | 0.57 1.27 3.28 | -0.04 -0.13 -0.44 | 0.00 0.02 | 2.58 2.53", "O10 | -0.16 0.01 4.61 | -0.01 0.00 -0.05 | 0.00 0.00 | -1.73 -1.73", "O11 | -0.15 2.54 4.64 | -0.02 0.04 0.01 | 0.00 0.00 | -1.73 -1.72", "O12 | 2.02 1.27 4.61 | 0.04 -0.01 0.01 | 0.00 0.00 | -1.73 -1.72"]}, "curves_in_HSE06": {"columns": "x | Q in u½Å | the cell's energy in eV above its own minimum, of F_O–Ge_Al(-2) | of F_O–Ge_Al(-3). Brackets mark a point that the curve leaves out, as one charge's electrons are changing their state there or before it, and a dash one that wasn't obtained.", "points": ["-0.73 | -3.62 | 2.627 | –", "-0.56 | -2.74 | 1.421 | –", "-0.38 | -1.86 | 0.620 | –", "-0.21 | -1.02 | 0.175 | (2.007)", "0.00 | 0.00 | 0.000 | 1.399", "0.25 | 1.23 | 0.217 | 0.756", "0.50 | 2.46 | 0.752 | 0.397", "0.75 | 3.70 | (1.268) | 0.149", "1.00 | 4.93 | (1.548) | 0.000", "1.27 | 6.25 | (2.151) | 0.276", "1.39 | 6.83 | (2.641) | 0.619", "1.56 | 7.67 | (3.685) | 1.434", "1.72 | 8.46 | (5.138) | 2.646"]}, "host_crystal": {"primitive_cell_Å": ["-4.7596 0.0000 0.0000", "2.3798 -4.1219 0.0000", "-2.3798 1.3740 4.3321"], "supercell_matrix": [[-2, -3, -1], [0, 2, -1], [3, 0, -1]], "nearest_image_Å": 12.7, "means_over_directions_in_r²SCAN": {"optical_permittivity": 3.1, "static_permittivity": 10.1, "mean_longitudinal_optical_phonon_meV": 108}, "masses_of_one_band_and_valley_in_HSE06": {"electron": {"density_of_states": 0.38, "harmonic_mean": 0.38}, "hole": {"density_of_states": 2.1, "harmonic_mean": 0.9}}}, "notes_on_the_results": {"notes_with_values_in_HSE06_unless_they_name_another_method": ["In F_O–Ge_Al(-2), F has left its site.", "F_O–Ge_Al(-2) is never the lowest charge (a negative U), by at least 0.03 eV: 0 and -3 are equal at 7.34 eV from the valence band's edge.", "At the other charge's structure F_O–Ge_Al(-2) has a lower electronic state than the one whose values are given: by 0.06 eV in HSE06 (net spin 0 μB), 0.11 eV in DD-r²SCAN (net spin 0 μB), 0.06 eV in HISS (net spin 0 μB) and 0.09 eV in r²SCAN (net spin 0 μB).", "In F_O–Ge_Al(-3), F has left its site.", "In F_O–Ge_Al(-3), Ge has left its site.", "In HSE06 and r²SCAN the carrier changes its orbital on the defect between the minima. The curves keep to one orbital, so barriers beyond that change are less sure."]}, "run_times": ["HSE06 relaxation and search for lower electronic states in our DFT code, 3 runs (190 atoms): 19 to 29 s each on one H100.", "HSE06 in our DFT code: both charges' relaxations, the points of both curves, and the searches for lower electronic states (190 atoms): 199 s on one H100.", "HSE06 relaxation of the perfect supercell, and band edges in the primitive cell, in our DFT code (190 atoms): 22 s on one H200.", "HSE06 electron–phonon couplings with the band edges in our DFT code (190 atoms): 110 s on one H100.", "DD-r²SCAN in our DFT code: both charges' relaxations, the points of both curves, and the searches for lower electronic states (190 atoms): 279 s on one H100.", "DD-r²SCAN relaxation of the perfect supercell, and band edges in the primitive cell, in our DFT code (190 atoms): 15 s on one H100.", "HISS in our DFT code: both charges' relaxations, the points of both curves, and the searches for lower electronic states (190 atoms): 278 s on one H100.", "HISS relaxation of the perfect supercell, and band edges in the primitive cell, in our DFT code (190 atoms): 28 s on one H200.", "r²SCAN in our DFT code: both charges' relaxations, the points of both curves, and the searches for lower electronic states (190 atoms): 859 s on 32 vCPUs (AMD EPYC 9755).", "r²SCAN relaxation of the perfect supercell, and band edges in the primitive cell, in our DFT code (190 atoms): 20 s on 32 vCPUs (Intel Xeon)."]}